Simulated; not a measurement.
{"formula": "C17H12BrNO", "space_group": "P-1", "property": "spin–orbit splittings at the band edges", "method": {"name": "r²SCAN with spin–orbit coupling", "program": "dft", "known_error": "In our tests on 11 semiconductors with no atom heavier than tellurium, r²SCAN's split-off energies were typically 5% under the measured ones (in Carrier and Wei, arXiv:cond-mat/0403409), while its gaps are usually too narrow, and its spin splittings have had only one test against measurement (Sakano et al., arXiv:1205.3005)."}, "notes": ["The bands, and so the gap, were made self-consistent with spin–orbit coupling, with no atom moved.", "The crystal has an inversion, which with time reversal keeps every level twofold, so no band's spins are split.", "Coordinates of k are in the reciprocal axes of the conventional cell.", "The remaining notes are on the crystal's structure and ground state.", "In a crystal of molecules, the gap in r²SCAN+rVV10 was typically 35 to 45% narrower than by G₀W₀ in our tests."], "structure": {"cell": {"a": 5.576, "b": 7.186, "c": 16.148, "alpha": 89.86, "beta": 84.26, "gamma": 84.45}, "sites": [["C", "2i", -0.001, 0.201, 0.2256], ["C", "2i", 0.0234, 0.8077, 0.8605], ["C", "2i", 0.0525, 0.2222, 0.3964], ["C", "2i", 0.1142, 0.2442, 0.9923], ["C", "2i", 0.1464, 0.8583, 0.6314], ["C", "2i", 0.1494, 0.2565, 0.0822], ["C", "2i", 0.1728, 0.8683, 0.7148], ["C", "2i", 0.1699, 0.321, 0.8059], ["C", "2i", 0.2014, 0.281, 0.2536], ["C", "2i", 0.223, 0.2904, 0.34], ["C", "2i", 0.2177, 0.3343, 0.72], ["C", "2i", 0.3508, 0.335, 0.1103], ["C", "2i", 0.3515, 0.244, 0.8529], ["C", "2i", 0.3739, 0.3483, 0.1937], ["C", "2i", 0.3743, 0.8087, 0.2724], ["C", "2i", 0.4218, 0.821, 0.1868], ["C", "2i", 0.4442, 0.2696, 0.6819], ["H", "2i", -0.0055, 0.373, 0.8359], ["H", "2i", 0.0705, 0.2299, 0.4625], ["H", "2i", 0.0789, 0.3966, 0.6834], ["H", "2i", 0.1769, 0.868, 0.8822], ["H", "2i", 0.1988, 0.8606, 0.3027], ["H", "2i", 0.2784, 0.914, 0.5865], ["H", "2i", 0.3256, 0.9295, 0.7363], ["H", "2i", 0.2803, 0.8783, 0.1499], ["H", "2i", 0.3764, 0.3524, 0.3608], ["H", "2i", 0.4858, 0.3901, 0.0663], ["H", "2i", 0.4824, 0.2215, 0.9665], ["H", "2i", 0.526, 0.4112, 0.2148], ["O", "2i", 0.087, 0.7602, 0.0324], ["N", "2i", 0.3242, 0.2377, 0.9401], ["Br", "2i", 0.5085, 0.2882, 0.5645]], "relaxed_in": "r²SCAN+rVV10", "starting_structure": "a measured one from the Crystallography Open Database"}, "values": {"r²SCAN_gap_without_the_coupling_eV": 2.86, "r²SCAN_gap_with_the_coupling_eV": 2.86, "valence_top_at": "zone-boundary point k = (0.5, 0, 0.5)", "conduction_bottom_at": "near k = (0.46, 0.04, −0.21)", "valence_spin_splitting_meV": 0, "valence_spin_splitting_coefficient_α_eV_Å": 0, "conduction_spin_splitting_meV": 0, "conduction_spin_splitting_coefficient_α_eV_Å": 0}, "ground_state": {"method": "r²SCAN+rVV10", "program": "dft", "energy_above_hull_meV_per_atom": 212, "magnetic_order": "none"}, "notes_on_the_results": {"notes": ["Without the coupling, neither edge is a threefold level that lies clear of the other bands, so no split-off energy is given.", "The remaining notes are on the crystal's structure and ground state.", "Its volume ends 7% smaller and its cell's b ends 6% shorter than in the measured structure from which it began. The calculation leaves out thermal and zero-point expansion."]}, "run_times": {"this_property": ["r²SCAN single point, 2 runs (64 atoms): 10 s (16 k-points) and 29 s (72 k-points) on 16 vCPUs.", "r²SCAN single point with band energies, 3 runs (64 atoms, 16 k-points): from 15 s (bands at 30 k-points) to 24 s (bands at 24 k-points) on 16 vCPUs, summing to 59 s.", "r²SCAN+SOC single point with band energies (64 atoms, 16 k-points, with a search for the band edges over many further k-points): 26 s on 16 vCPUs (AMD EPYC).", "Together these used 33 vCPU-minutes."]}}